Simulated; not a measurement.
{"formula": "PtAu2Zn3", "space_group": "P4/mmm", "property": "Bader charges", "method": {"name": "r²SCAN, with Bader's analysis of the density", "program": "our DFT code", "known_error": "In our tests on over 100 crystals, our DFT code's and VASP's mean charges of an element differed by 0.01 e in the median, and by about 0.3 e at most, in perchlorates, where our DFT code's match a calculation with all the electrons."}, "notes": ["A Bader charge is not an oxidation state: in a salt it's usually smaller, and in an alloy it also counts how the atoms share the space.", "Our own script averages the atoms' charges, and gives any maximum of the density on a bond between two like atoms of a non-metal or metalloid to those atoms.", "Electrons between the atoms, as in an electride, count as an atom's unless the density has a maximum there.", "The values leave out spin–orbit coupling."], "structure": {"cell": {"a": 2.925, "c": 10.627}, "sites": [["Pt", "1a", 0, 0, 0], ["Au", "2g", 0, 0, 0.3299], ["Zn", "1d", 0.5, 0.5, 0.5], ["Zn", "2h", 0.5, 0.5, 0.1562]], "relaxed_in": "r²SCAN", "starting_structure": "a calculated one from the Alexandria database"}, "values": {"mean_charges_e": {"Pt": -0.74, "Au": -0.56, "Zn": 0.62}, "mean_basin_volumes_Å3": {"Pt": 18.8, "Au": 19.5, "Zn": 11.0}}, "ground_state": {"method": "r²SCAN", "program": "our DFT code", "energy_above_hull_meV_per_atom": 22, "magnetic_order": "none"}, "run_times": {"this_property": ["Our DFT code, r²SCAN single point with Bader charges (6 atoms, 972 k-points): 19 s on 4 vCPUs (AMD EPYC)."]}}